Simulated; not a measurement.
{"formula": "Cs2TlGa3F12", "space_group": "R-3m", "property": "Bader charges", "method": {"name": "r²SCAN, with Bader's analysis of the density", "program": "our DFT code", "known_error": "In our tests on over 100 crystals, our DFT code's and VASP's mean charges of an element differed by 0.01 e in the median, and by about 0.3 e at most, in perchlorates, where our DFT code's match a calculation with all the electrons."}, "notes": ["A Bader charge is not an oxidation state: in a salt it's usually smaller, and in an alloy it also counts how the atoms share the space.", "Our own script averages the atoms' charges, and gives any maximum of the density on a bond between two like atoms of a non-metal or metalloid to those atoms.", "The values leave out spin–orbit coupling.", "The remaining notes are on the crystal's structure and ground state.", "Without spin–orbit coupling, the gap in r²SCAN of a halide of Tl or Pb is typically about 10% too narrow.", "With spin–orbit coupling a gap in r²SCAN is usually too narrow, so it needn't be nearer the real one than the gap without."], "values": {"mean_charges_e": {"Cs": 0.95, "Tl": 0.9, "Ga": 2.2, "F": -0.78}, "mean_basin_volumes_Å3": {"Cs": 37.0, "Tl": 27.3, "Ga": 6.5, "F": 14.7}}, "structure": {"cell": {"a": 7.369, "c": 18.931}, "sites": [["Cs", "6c", 0, 0, 0.3848], ["Tl", "3a", 0, 0, 0], ["Ga", "9d", 0.5, 0, 0.5], ["F", "18h", 0.1269, 0.8731, 0.1542], ["F", "18h", 0.1454, 0.8546, 0.738]], "relaxed_in": "r²SCAN", "starting_structure": "a calculated one from the Alexandria database"}, "ground_state": {"method": "r²SCAN", "program": "our DFT code", "energy_above_hull_meV_per_atom": 0, "magnetic_order": "none"}, "run_times": {"this_property": ["Our DFT code, r²SCAN single point with Bader charges (18 atoms, 5×5×5 k-mesh): 17 s on 4 vCPUs (AMD EPYC)."]}}